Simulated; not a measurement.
{"formula": "EuSe", "space_group": "Fm-3m", "property": "the elastic constants, and the bulk, shear and Young's moduli, in HSE06", "method": {"name": "small strains in HSE06, starting from the crystal as relaxed in HSE06", "program": "dft", "run_in": "HSE06", "as_run": ["The DFT code strained the relaxed crystal in HSE06. Its stresses aren't corrected for its coarse k-mesh, since r²SCAN may not hold this insulator's state."], "in_general": "The crystal is relaxed in HSE06, with D3 dispersion if its ground state is in HSE06+D3 or has layers, chains or molecules, and strained slightly along each independent direction, in its magnetic order. Each cell's atoms are relaxed on a coarse k-mesh, and r²SCAN's change of stress on a fine one corrects for that, except in magnetic, correlated or nearly gapless insulators. The moduli are Hill's means at 0 K. The DFT code relaxes the crystal and each strained cell's atoms, and gives the stresses. Our own scripts combine them and fit the constants."}, "notes": ["The DFT code strained the relaxed crystal in HSE06. Its stresses aren't corrected for its coarse k-mesh, since r²SCAN may not hold this insulator's state."], "values": {"bulk_modulus_in_HSE06_in_GPa": 44, "shear_modulus_in_HSE06_in_GPa": 31, "Young's_modulus_in_HSE06_in_GPa": 74}, "structure": {"cell": {"a": 6.213}, "sites": [["Eu", "4a", 0, 0, 0], ["Se", "4b", 0.5, 0.5, 0.5]], "relaxed_in": "HSE06", "starting_structure": "a measured one from the Crystallography Open Database"}, "notes_on_the_results": {"notes": ["Elastic constants in GPa (atoms relaxed under strains of about 1%): C₁₁ = 105, C₁₂ = 12.7, C₄₄ = 23.0.", "A polycrystal, by Hill's mean: bulk modulus 43.6 GPa, shear modulus 30.6 GPa, Young's modulus 74.4 GPa, Poisson's ratio 0.22."]}, "run_times": {"this_calculation": ["HSE06 relaxation in a fixed cell for the elastic constants, 3 runs (2 atoms, 9×9×9 k-mesh, spin-polarised, 1 step): 54 s to 10 min each on 16 vCPUs, summing to 13 min."]}}